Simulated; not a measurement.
{"title": "CHF₃ breaking the last Si–O back bond of (*O)SiF₃, on α-cristobalite SiO₂(101) with 4.9 F per nm² (after 2 HF)", "sort": "cleavage of the last back bond", "process": "chemical etching, by neutral molecules or atoms in a vacuum, with no ions, light or solvent", "equation": "(*O)SiF₃ + CHF₃(g) → *OCHF₂ + SiF₄(g)", "notation": "A star marks an atom that is bound to the rest of the solid, a dot a dangling bond, and (g) one molecule or atom in the gas.", "surface": "α-cristobalite SiO₂(101) with 4.9 F per nm². The surface had already been through (*O)₃SiF + HF(g) → (*O)₂SiF₂ + *OH. Then came (*O)₂SiF₂ + HF(g) → (*O)SiF₃ + *OH. Each earlier step gave the lowest such product that a search found, whatever its barrier.", "molecules": ["CHF₃, trifluoromethane"], "series": [{"series": "A molecule breaks one of a surface atom's bonds (the proton's relay: none; the surface: α-cristobalite SiO₂(101) with 4.9 F per nm²; the site: 1; the bond: to *O (a back bond); the atom's end groups: F₃; the atom's bonds to the solid: 1; the earlier steps: 2 × HF)", "what_changes": "the etchant", "here": "CHF₃"}, {"series": "A molecule breaks one of a surface atom's bonds (the etchant: CHF₃; the proton's relay: none; the atom's end groups: F₃; the atom's bonds to the solid: 1; the earlier steps: 2 × HF; the kind of bond: one to the solid)", "what_changes": "the surface and its site", "here": "α-cristobalite SiO₂(101) with 4.9 F per nm²; site 1; (*O)SiF₃; bond to *O (a back bond)"}, {"series": "A molecule breaks one of a surface atom's bonds (the etchant: CHF₃; the proton's relay: none; the surface: α-cristobalite SiO₂(101) with 4.9 F per nm²; the site: 1; the atom's end groups at first: F; the kind of bond: one to the solid; the earlier steps' gas: HF)", "what_changes": "the number of earlier steps on that atom", "here": "2, (*O)SiF₃, bond to *O (a back bond)"}], "method": {"slab": "The slab was cut from the bulk crystal, with two sheets of tetrahedra. Its lowest layers are held at the bulk's places, and their cut bonds are capped with H. Its top was annealed with the learned potential PET-MAD-S 1.6, and r²SCAN+rVV10 then chose among several forms. For this record DFT relaxed all but the 40 held atoms of the slab's 108 (Si₃₂H₁₀O₅₆F₁₀), in a periodic cell of 12.86 by 12.86 Å at 99° (1.63 nm²) that is 25 Å high. The cell's sides and the held atoms' places were set beforehand, with our DFT code, another plane-wave PAW code.", "dft": "Plane-wave PAW DFT in VASP 6.6.1, with a cutoff of 500 eV, the Γ point alone, Gaussian smearing of 0.01 eV and a dipole correction. Each gas is one molecule in a box, at the same cutoff. The PAW datasets are VASP's C_GW_new, F_GW_new, H_GW, O_GW_new and Si, whose projectors are applied in real space on slabs. Structures were converged on r²SCAN+rVV10's own forces, to 0.03 eV/Å unless a doubt says otherwise, by our optimiser, in which a learned potential only chooses the next point. Each energy is then a single point from a fresh start, with its total moment held at a whole number. Where a closed shell on a slab had orbitals that polarise easily, or a narrow gap, a start with opposed moments was tried too, and a triplet if that won, if the gap was narrow or, in r²SCAN+rVV10, if one atom had filled and empty levels close together. A molecule with a small gap was tried at other total moments. Other methods began from r²SCAN+rVV10's moments, and on a slab kept an open shell's total. The lowest state is given, and that search can miss a lower one. The values in HSE06-D3(BJ), rev-vdW-DF2 and RPBE are such single points on r²SCAN+rVV10's structures, and not those methods' own minima or saddles. RPBE has no dispersion term, so can put a state that dispersion binds, as it does a large adsorbed molecule, far too high. Short launches in RPBE start each run, seed its spins, and print the charges of r²SCAN+rVV10's orbitals, which they then hold still. Their energies and forces, of which VASP can warn, aren't used. HSE06's exact exchange is on VASP's coarser grid (PRECFOCK = Fast), which by an estimate puts about 1% of such cases off by 0.02 to 0.05 eV, or over 10% of a small value.", "search": "Paths were searched with the potential PET-MAD (PET-MAD-S 1.6, learned from r²SCAN without spin), with D3(BJ) added. From 1 choice of reacting atoms it relaxed 100 poses with the bonds half made, tried to climb from 7 of them to saddles, and drove the bonds from 10 other starts, and found 4 paths, repeats included. 3 of the lowest paths were then tried in DFT. The record gives one that runs downhill from the gas if there is one, and otherwise the lowest, preferring those without side reactions. Each saddle has a negative curvature in DFT, and was followed down on both sides. A lower path, or another reaction altogether, may exist. Any barrier between the gas and the path's start wasn't searched for in DFT. Beside those counts, a second search from 25 new starts, with another learned potential, offered DFT two further paths. The lowest product was also sought by a second search, from new starts.", "clusters": "A value “on a cluster” is the slab's in HSE06-D3(BJ), plus the named method's less HSE06-D3(BJ)'s on CH4F6OSi2, which is cut from each structure around the reacting atoms, with H on its 3 cut bonds. A gas is its own cluster. Those runs are PySCF's, all-electron and scalar-relativistic (X2C), with density fitting and no counterpoise correction. The functionals are in x2c-TZVPPall with added diffuse functions, and the VV10 and rVV10 terms are evaluated on densities that were converged without them. CCSD(T) is on restricted Hartree–Fock orbitals in x2c-TZVPPall, with a frozen core, and without the empty natural orbitals that MP2 and HSE06 hardly fill. MP2 adds those orbitals and the step to x2c-QZVPPall with diffuse functions, without extrapolating. Whatever the cluster leaves out, such as most of a molecule's binding by dispersion, stays the hybrid's. As a test of the cut, the change from r²SCAN+rVV10 to HSE06-D3(BJ) in the barrier differs by 0.03 eV between cluster and slab, or 1% of that value. In six steps of deposition, ωB97M-V's values on a cluster lay a mean 0.07 eV (6%) from its values on the whole slab in our DFT code, mostly binding more, and 0.19 eV (25%) for one adsorption.", "zero_point_terms": "They are harmonic, from the vibrations of 11 atoms at and around the reacting bonds, with all the others held. DFT's are from central differences of 0.03 Å, which soften the turning of an X–H, so that a free H₂'s or HF's reads up to about 200i cm⁻¹. "}, "known_errors": ["Where 17 saddles from the same search were set against experiments, mostly for small molecules on silicon and metals, r²SCAN+rVV10's energy from the gas was off by 0.38 eV on average (70% of their mean size), and too low in 16. Against seven measured activation energies of eliminations from silanes, halodisilanes and germanes in the gas, r²SCAN+rVV10 with zero-point terms was off by 0.18 eV on average (8%), and missed our mark on the changes between like reactions (0.28 eV off, or about 100% of their mean size). On those molecules ωB97M-V (7%) and CCSD(T) (5%) met our marks. The highest step of one atom's removal didn't predict the measured activation energies of eight whole etches of Si and SiO₂, and missed our mark. Three of those, all by halogens or their atoms, had a stage for which no path to a stable product was found, and the other five were off by 0.8 eV on average (about 80%). These checks, and any counts of repeated searches, are from calculations in our DFT code, another code. The quickest 26 of 28 steps that were searched afresh in both codes had the same sort of outcome, though in one a search found only a part of the path. Their r²SCAN+rVV10 barriers and other energies differed by a mean 0.018 eV (under 2%), and by at most 0.05 eV but for two reaction energies (0.13 and 0.28 eV), whose searches probably found different products. The other 2 weren't compared.", "In a random 44 steps with a whole barrier, a harder search from another seed moved that by a mean 0.04 eV (3%), and lowered no highest saddle by over 0.05 eV, but in two it found only a barrier 0.3 or 0.5 eV (5 or 48%) higher. Of eight with a partial or stray path, it lowered one by 1.05 eV (75% of those barriers' mean). Of 11 with no barrier, it gave a saddle in one. ", "Energies are electronic ones, extrapolated to no smearing, with no zero-point, thermal or entropy terms and no spin–orbit coupling. They hold for this slab and coverage, and the slab's size wasn't varied for this case.", "A surface that earlier steps prepared may not be in its lowest form. "], "reacting_bonds": {"mechanism_searched": "The reacting Si atom gains F, and the O atom from which it parts gains CHF₂.", "site_and_mechanism": "directly", "bonds_to_form": ["Si81–F111", "O85–C109"], "bonds_to_break": ["F111–C109", "Si81–O85"]}, "outcome": "One saddle was found on the path.", "values": [{"quantity": "barrier", "definition": "The energy of the saddle less that of the path's start.", "eV": {"r²SCAN+rVV10": 2.42, "CCSD(T) on a cluster": 2.85, "HSE06-D3(BJ)": 2.77, "rev-vdW-DF2": 2.42, "RPBE": 3.13, "ωB97M-V on a cluster": 2.69}, "agreement": "The slab's 3 methods with dispersion span 0.35 eV, or 14% of r²SCAN+rVV10's value.", "zero_point_term_to_add_eV": {"r²SCAN+rVV10": -0.05}}, {"quantity": "saddle's energy from the gas", "definition": "The energy of the saddle less that of the reactants apart. It's negative where the saddle lies below the gas's level.", "eV": {"r²SCAN+rVV10": 2.19, "CCSD(T) on a cluster": 2.7, "HSE06-D3(BJ)": 2.62, "rev-vdW-DF2": 2.26, "RPBE": 3.28, "ωB97M-V on a cluster": 2.53}, "agreement": "The slab's 3 methods with dispersion agree on the sign, and span 0.43 eV, or 20% of r²SCAN+rVV10's value. RPBE, without dispersion, has the same sign as r²SCAN+rVV10.", "zero_point_term_to_add_eV": {"r²SCAN+rVV10": -0.03}}, {"quantity": "reverse barrier", "definition": "The energy of the saddle less that of the path's end.", "eV": {"r²SCAN+rVV10": 2.5, "CCSD(T) on a cluster": 2.92, "HSE06-D3(BJ)": 2.78, "rev-vdW-DF2": 2.49, "RPBE": 3.22, "ωB97M-V on a cluster": 2.73}, "agreement": "The slab's 3 methods with dispersion span 0.29 eV, or 12% of r²SCAN+rVV10's value.", "zero_point_term_to_add_eV": {"r²SCAN+rVV10": -0.05}}, {"quantity": "largest rise", "definition": "Each method's own largest rise from one state to a later one, between the reactants and the products, among the states that it calculated. In r²SCAN+rVV10 it's from the path's start to the saddle.", "eV": {"r²SCAN+rVV10": 2.42, "CCSD(T) on a cluster": 2.85, "HSE06-D3(BJ)": 2.77, "rev-vdW-DF2": 2.42, "RPBE": 3.28, "ωB97M-V on a cluster": 2.69}, "agreement": "The slab's 3 methods with dispersion span 0.35 eV, or 14% of r²SCAN+rVV10's value.", "zero_point_term_to_add_eV": {"r²SCAN+rVV10": -0.05}}, {"quantity": "adsorption energy", "definition": "The energy of the path's start less that of the reactants apart. It's negative where the gas binds, before it reacts. Only places near the reacting sites were searched.", "eV": {"r²SCAN+rVV10": -0.22, "CCSD(T) on a cluster": -0.16, "HSE06-D3(BJ)": -0.15, "rev-vdW-DF2": -0.16, "RPBE": 0.15, "ωB97M-V on a cluster": -0.17}, "agreement": "The slab's 3 methods with dispersion agree on the sign, and span 0.07 eV, or 32% of r²SCAN+rVV10's value. RPBE, without dispersion, has the opposite sign to r²SCAN+rVV10.", "zero_point_term_to_add_eV": {"r²SCAN+rVV10": 0.02}}, {"quantity": "reaction energy", "definition": "The energy of the products apart less that of the reactants apart. It's negative where the step releases energy. The surface after was relaxed from this path's end, and may not be in its lowest form.", "eV": {"r²SCAN+rVV10": -0.05, "CCSD(T) on a cluster": 0.0, "HSE06-D3(BJ)": 0.05, "rev-vdW-DF2": -0.07, "RPBE": -0.13, "ωB97M-V on a cluster": 0.03}, "agreement": "The slab's 3 methods with dispersion disagree on the sign, and span 0.12 eV. RPBE, without dispersion, has the same sign as r²SCAN+rVV10.", "zero_point_term_to_add_eV": {"r²SCAN+rVV10": 0.0}}, {"quantity": "reaction energy before anything leaves", "definition": "The energy of the path's end less that of the reactants apart.", "eV": {"r²SCAN+rVV10": -0.31, "CCSD(T) on a cluster": -0.22, "HSE06-D3(BJ)": -0.16, "rev-vdW-DF2": -0.22, "RPBE": 0.06, "ωB97M-V on a cluster": -0.21}, "agreement": "The slab's 3 methods with dispersion agree on the sign, and span 0.15 eV, or 48% of r²SCAN+rVV10's value. RPBE, without dispersion, has the opposite sign to r²SCAN+rVV10.", "zero_point_term_to_add_eV": {"r²SCAN+rVV10": 0.02}}, {"quantity": "desorption energy of what leaves", "definition": "The energy of the products apart less that of the path's end. It includes the surface's relaxation afterwards, and no barrier to it was searched for.", "eV": {"r²SCAN+rVV10": 0.26, "CCSD(T) on a cluster": 0.23, "HSE06-D3(BJ)": 0.2, "rev-vdW-DF2": 0.15, "RPBE": -0.19, "ωB97M-V on a cluster": 0.23}, "agreement": "The slab's 3 methods with dispersion agree on the sign, and span 0.11 eV, or 42% of r²SCAN+rVV10's value. RPBE, without dispersion, has the opposite sign to r²SCAN+rVV10.", "zero_point_term_to_add_eV": {"r²SCAN+rVV10": -0.02}}], "rate_constants": {"about": "log₁₀ of rates in s⁻¹ over one saddle at one site, by harmonic transition-state theory. Each takes its method's energies, and r²SCAN+rVV10's quantum vibrations of the atoms that the zero-point terms cover, with those under 50 cm⁻¹ raised to that. The spread is that of the methods with dispersion. It isn't the whole error, since tunnelling, other paths, anharmonic motion and the other atoms' entropy are left out. None is given where a barrier is too low for the theory, or from a molecule that the method binds by under 3kT. They haven't been checked against measurements, and aren't rates of growth or etching.", "tables": [{"of": "From the gas over the saddle. It's for a free site and an ideal gas at 1 Torr, and holds while adsorbed molecules mostly desorb again. None is given where they would mostly fill the site.", "rates": [{"celsius": 25, "log10_per_second": {"r²SCAN+rVV10": -36.6, "CCSD(T) on a cluster": -45.1, "HSE06-D3(BJ)": -43.8, "rev-vdW-DF2": -37.8, "RPBE": -54.9, "ωB97M-V on a cluster": -42.2}, "spread_in_decades": 8.5}, {"celsius": 250, "log10_per_second": {"r²SCAN+rVV10": -20.6, "CCSD(T) on a cluster": -25.4, "HSE06-D3(BJ)": -24.7, "rev-vdW-DF2": -21.2, "RPBE": -31.0, "ωB97M-V on a cluster": -23.8}, "spread_in_decades": 4.8}, {"celsius": 600, "log10_per_second": {"r²SCAN+rVV10": -11.8, "CCSD(T) on a cluster": -14.7, "HSE06-D3(BJ)": -14.3, "rev-vdW-DF2": -12.2, "RPBE": -18.1, "ωB97M-V on a cluster": -13.7}, "spread_in_decades": 2.9}]}, {"of": "From the path's start over the saddle. The molecule can desorb instead, so this doesn't rank gases by how readily they react.", "rates": [{"celsius": 25, "log10_per_second": {"r²SCAN+rVV10": -29.1, "CCSD(T) on a cluster": -36.5, "HSE06-D3(BJ)": -35.1, "rev-vdW-DF2": -29.1, "RPBE": null, "ωB97M-V on a cluster": -33.7}, "spread_in_decades": 7.4}, {"celsius": 250, "log10_per_second": {"r²SCAN+rVV10": -11.9, "CCSD(T) on a cluster": -16.1, "HSE06-D3(BJ)": null, "rev-vdW-DF2": null, "RPBE": null, "ωB97M-V on a cluster": -14.5}}]}, {"of": "Backwards from the path's end over the saddle. The molecule can desorb instead, so this doesn't rank gases by how readily they react.", "rates": [{"celsius": 25, "log10_per_second": {"r²SCAN+rVV10": -30.4, "CCSD(T) on a cluster": -37.4, "HSE06-D3(BJ)": -35.0, "rev-vdW-DF2": -30.1, "RPBE": null, "ωB97M-V on a cluster": -34.3}, "spread_in_decades": 7.3}, {"celsius": 250, "log10_per_second": {"r²SCAN+rVV10": -12.6, "CCSD(T) on a cluster": -16.6, "HSE06-D3(BJ)": -15.2, "rev-vdW-DF2": null, "RPBE": null, "ωB97M-V on a cluster": -14.8}}, {"celsius": 600, "log10_per_second": {"r²SCAN+rVV10": -3.0, "CCSD(T) on a cluster": null, "HSE06-D3(BJ)": null, "rev-vdW-DF2": null, "RPBE": null, "ωB97M-V on a cluster": null}}]}]}, "notes": ["A separate search over sites and conformers found no product of this equation alone that lies more than 0.05 eV below this path's."], "states": {"about": "All of these are r²SCAN+rVV10's, unless a key names another method. An atom's number is its place in the cell, and a bonded neighbour is any atom within about 1.3 times the sum of the covalent radii, which at a saddle can be a mere contact. Energies count from the surface before the step, with any arriving gas far away. An imaginary wavenumber is from DFT's curvature along a direction that the optimiser's model gave, so its size is roughly a lower limit. Stiff vibrations are the harmonic ones above 1300 cm⁻¹, of the atoms around the reacting bonds alone. A slab's gap and edges are those of the whole thin slab at its k-points, surface states and underside included, so they aren't the material's own. Where a molecule has no bound empty level, its LUMO is a state of its box. The dipole is the whole cell's, and is positive where its positive end is on top. Bader's charges are from VASP's smooth valence density, in basins that critic2 found, and in tests lay up to 0.23 e from those of our DFT code (about 6% of Si's, and 10% of H's). ", "in_order": [{"state": "the surface before the step", "is": "a minimum", "lengths_Å": {"Si81–O85": 1.6}, "bonded_neighbours_Å": {"Si81": "F107 1.56, F101 1.57, F105 1.57, O85 1.60", "O85": "Si81 1.60, Si61 1.62"}, "bader_charges_e": {"Si81": 3.28, "O85": -1.62}, "gap_eV": {"r²SCAN+rVV10": 6.9, "HSE06-D3(BJ)": 8.1}, "band_edges_from_the_vacuum_eV": {"r²SCAN+rVV10": {"highest_filled": -9.17, "lowest_empty": -2.26}, "HSE06-D3(BJ)": {"highest_filled": -10.12, "lowest_empty": -2.02}}, "dipole_e_Å": -0.98, "angles_deg": {"Si81–O85–Si61": 142}}, {"state": "the arriving gas", "is": "a molecule of CHF₃", "lengths_Å": {"F111–C109": 1.34}, "stiff_vibrations_per_cm": [1368, 1372, 3106], "bonded_neighbours_Å": {"C109": "H110 1.09, F111 1.34, F113 1.34, F112 1.34", "F111": "C109 1.34"}, "bader_charges_e": {"C109": 1.88, "F111": -0.67}, "homo_lumo_gap_eV": {"r²SCAN+rVV10": 9.81, "HSE06-D3(BJ)": 10.62}}, {"state": "the path's start", "is": "a minimum", "energy_eV": -0.22, "lengths_Å": {"Si81–F111": 3.6, "O85–C109": 4.67, "F111–C109": 1.34, "Si81–O85": 1.61}, "stiff_vibrations_per_cm": [1366, 1370, 3135], "bonded_neighbours_Å": {"Si81": "F107 1.56, F101 1.57, F105 1.57, O85 1.61", "O85": "Si81 1.61, Si61 1.62", "C109": "H110 1.09, F112 1.34, F113 1.34, F111 1.34", "F111": "C109 1.34"}, "bader_charges_e": {"Si81": 3.28, "O85": -1.62, "C109": 1.88, "F111": -0.67, "sum over the atoms from the gas": 0.0}, "gap_eV": {"r²SCAN+rVV10": 6.97, "HSE06-D3(BJ)": 8.19}, "dipole_e_Å": -1.19}, {"state": "the saddle", "is": "a saddle", "energy_eV": 2.19, "lengths_Å": {"Si81–F111": 1.61, "O85–C109": 2.53, "F111–C109": 2.55, "Si81–O85": 1.85}, "angles_deg": {"C109–F111–Si81": 99, "O85–Si81–F111": 87, "F111–C109–O85": 56, "Si81–O85–C109": 94}, "stiff_vibrations_per_cm": [1326, 1521, 3060], "bonded_neighbours_Å": {"Si81": "F101 1.61, F111 1.61, F107 1.61, F105 1.64, O85 1.85", "O85": "Si61 1.61, Si81 1.85", "C109": "H110 1.10, F113 1.25, F112 1.25", "F111": "Si81 1.61"}, "bader_charges_e": {"Si81": 3.3, "O85": -1.53, "C109": 1.6, "F111": -0.84}, "gap_eV": {"r²SCAN+rVV10": 2.93, "HSE06-D3(BJ)": 4.23}, "dipole_e_Å": -0.99}, {"state": "the path's end", "is": "a minimum", "energy_eV": -0.31, "lengths_Å": {"Si81–F111": 1.56, "O85–C109": 1.37, "F111–C109": 3.71, "Si81–O85": 4.67}, "stiff_vibrations_per_cm": [1360, 1379, 3088], "bonded_neighbours_Å": {"Si81": "F107 1.56, F105 1.56, F111 1.56, F101 1.57", "O85": "C109 1.37, Si61 1.64", "C109": "H110 1.09, F113 1.35, F112 1.36, O85 1.37", "F111": "Si81 1.56"}, "bader_charges_e": {"Si81": 3.29, "O85": -1.41, "C109": 1.8, "F111": -0.82}, "gap_eV": {"r²SCAN+rVV10": 6.96, "HSE06-D3(BJ)": 8.16}, "dipole_e_Å": -0.95}, {"state": "the surface after the step", "is": "a minimum", "lengths_Å": {"O85–C109": 1.36}, "stiff_vibrations_per_cm": [1361, 1375, 3084], "bonded_neighbours_Å": {"O85": "C109 1.36, Si61 1.64", "C109": "H110 1.09, F113 1.35, F112 1.36, O85 1.36"}, "bader_charges_e": {"O85": -1.41, "C109": 1.81}, "gap_eV": {"r²SCAN+rVV10": 6.93, "HSE06-D3(BJ)": 8.13}, "band_edges_from_the_vacuum_eV": {"r²SCAN+rVV10": {"highest_filled": -8.96, "lowest_empty": -2.03}, "HSE06-D3(BJ)": {"highest_filled": -9.92, "lowest_empty": -1.79}}, "dipole_e_Å": -0.83}, {"state": "the leaving gas", "is": "a molecule of SiF₄", "lengths_Å": {"Si81–F111": 1.56}, "bonded_neighbours_Å": {"Si81": "F107 1.56, F105 1.56, F101 1.56, F111 1.56", "F111": "Si81 1.56"}, "bader_charges_e": {"Si81": 3.3, "F111": -0.82}, "homo_lumo_gap_eV": {"r²SCAN+rVV10": 10.5, "HSE06-D3(BJ)": 11.51}}]}, "structures": {"about": "Positions in Å of the reacting groups and the atoms that hold them, with the vacuum along +z. The minima and saddles are r²SCAN+rVV10's. The slab is periodic in its plane, so two bonded atoms may be printed a cell apart.", "the path's start": "Si61 7.55 13.97 11.77; Si81 6.82 12.50 14.32; O85 6.66 13.18 12.87; F101 8.24 11.85 14.48; F105 5.72 11.38 14.44; F107 6.63 13.55 15.46; C109 3.09 13.26 15.89; H110 2.59 12.78 15.05; F111 3.94 12.40 16.49; F112 2.21 13.67 16.81; F113 3.80 14.33 15.48", "the saddle": "Si61 7.58 13.96 11.82; Si81 7.34 12.28 14.54; O85 6.81 13.22 13.03; F101 8.74 11.98 13.81; F105 5.94 11.46 14.34; F107 7.73 11.39 15.82; C109 5.04 14.53 14.28; H110 4.82 14.35 13.22; F111 7.18 13.65 15.37; F112 4.56 13.76 15.14; F113 5.58 15.56 14.73", "the path's end": "Si61 7.51 14.02 11.79; Si81 7.73 10.45 16.28; O85 6.45 13.28 12.79; F101 8.57 11.08 15.12; F105 6.50 9.68 15.69; F107 8.63 9.46 17.09; C109 6.30 13.42 14.14; H110 5.55 14.17 14.41; F111 7.23 11.58 17.23; F112 5.91 12.22 14.63; F113 7.49 13.73 14.71"}, "run_times": ["search for the lowest product with the learned potential PET-MAD and D3(BJ), 3 runs (106 to 113 atoms): 309 to 596 s each on 16 vCPUs (AMD EPYC).", "relaxations with the learned potential PET-MAD and D3(BJ) (108 atoms): 595 s on 8 vCPUs (AMD EPYC).", "search for the step's paths with the learned potential PET-MAD and D3(BJ) (113 atoms): 5,011 s on 16 vCPUs (Intel Xeon).", "starts for a second search with the learned potential PET-MAD and D3(BJ) (113 atoms): 386 s on 8 vCPUs (AMD EPYC).", "searches for saddles and their ends with a learned potential, and not DFT (113 atoms): 256 s on one shared H100.", "single points on a second search's paths with the learned potential PET-MAD and D3(BJ) (113 atoms): 316 s on 4 vCPUs (AMD EPYC).", "first guesses at the step's saddles with the learned potential PET-MAD and D3(BJ) (113 atoms): 468 s on 16 vCPUs (AMD EPYC).", "relaxations with a learned potential, and not DFT (108 atoms): 17 s on one shared H100.", "checks of the proposed structures with the learned potential PET-MAD and D3(BJ) (113 atoms): 54 s on 8 vCPUs (AMD EPYC).", "single points of a molecule or a capped cluster in HSE06-D3(BJ), ωB97M-V, r²SCAN+rVV10, in a triple-zeta basis, in PySCF, 7 runs (5 to 14 atoms): 31 to 163 s each on 8 vCPUs (AMD EPYC, Intel Xeon).", "CCSD(T) of a molecule or a capped cluster in a triple-zeta basis, with MP2 in a quadruple-zeta one, in PySCF, 4 runs (5 to 9 atoms): 25 to 74 s each on 8 vCPUs (AMD EPYC, Intel Xeon).", "CCSD(T) of a molecule or a capped cluster in a triple-zeta basis, with MP2 in a quadruple-zeta one, in PySCF, 3 runs (14 atoms): 908 to 1,258 s each on 16 vCPUs (AMD EPYC, Intel Xeon)."]}